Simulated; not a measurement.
{"formula": "FeP4", "space_group": "P2_1/c", "property": "orbital make-up of the electronic states", "method": {"name": "r²SCAN, with Löwdin's projections of the states", "program": "our DFT code", "known_error": "In our tests on 61 crystals, our DFT code and VASP agreed within 0.05 eV on a centre and 1 point on a share nine times in ten, but another choice of orbitals often changes a share by 10 to 60% of itself, and typically moves a centre by 0.1 eV, or by 0.3 for an early metal's d and 0.7 for a metal's p."}, "notes": ["Our DFT code projects the states on free atoms' orbitals, made orthogonal by Löwdin's method, and our own script averages over energy, so counts and shares are approximate.", "A shell's centre is the mean energy of the middle 80% of its filled states, over all its element's atoms, and its marks are the means around their 10% and 90% points. Its count includes its share of the bonds, so a formally empty shell has one too.", "Energies are from the valence-band top, and states are counted down to −12 eV, or −17 for P 3p. A shell may have gaps between its marks, so its centre is a mean and needn't be a level. Weight in a distant band can pull a mark far out, and the centre too.", "The shares of the highest filled and the lowest empty state are means over any states that are degenerate with them. Those within 0.3 eV can differ, since a flatter band nearby can outweigh that state.", "The rest of the states lies in shells that aren't named, such as most elements' outer s, or in no orbital, as between the atoms. Most metals' empty p shells aren't projected on, so their neighbours' counts and shares take in part of that weight.", "The remaining notes are on the crystal's structure and ground state.", "A crystal with this formula and space group has been made, but this one began from another, predicted structure, and needn't have the same arrangement of atoms.", "r²SCAN puts the magnetic metals Cr, Fe and Co too low in energy beside many of their compounds, so one that has been made can seem unstable, most of all where that element is among its competing phases."], "caution": "The crystal's structure or ground state is in some doubt; see the notes after the results.", "values": {"filled_shells": {"Fe 3d": {"electrons_per_atom": 7.1, "centre_eV": -1.48, "lower_mark_eV": -3.9, "upper_mark_eV": -0.4}, "P 3p": {"electrons_per_atom": 3.4, "centre_eV": -4.65, "lower_mark_eV": -10.6, "upper_mark_eV": -1.6}}, "shares_within_0.3_eV_of_the_valence_band_top_percent": {"Fe 3d": 56, "P 3p": 36, "the rest": 8}, "shares_within_0.3_eV_of_the_conduction_band_bottom_percent": {"Fe 3d": 59, "P 3p": 25, "the rest": 17}, "shares_of_the_highest_filled_state_percent": {"P 3p": 58, "Fe 3d": 29, "the rest": 12}, "shares_of_the_lowest_empty_state_percent": {"Fe 3d": 68, "P 3p": 20, "the rest": 12}}, "structure": {"cell": {"a": 4.607, "b": 4.595, "c": 6.842, "beta": 99.53}, "sites": [["Fe", "2a", 0, 0, 0], ["P", "4e", 0.204, 0.1922, 0.7482], ["P", "4e", 0.3752, 0.6571, 0.0867]], "relaxed_in": "r²SCAN", "starting_structure": "a calculated one from the Alexandria database"}, "ground_state": {"method": "r²SCAN", "program": "our DFT code", "energy_above_hull_meV_per_atom": 66, "magnetic_order": "none"}, "notes_on_the_results": {"notes": ["The remaining notes are on the crystal's structure and ground state.", "The crystal lies 66 meV per atom above another structure of this formula, a measured one (COD 1539808) in space group C2/c.", "At its size, the gap in r²SCAN is typically 20 to 40% too narrow, by our tests, and can be under half the real one."]}, "run_times": {"this_property": ["Our DFT code, r²SCAN single point with density of states (10 atoms, 245 k-points, 1,296-point k-mesh for the density of states): 18 s on 16 vCPUs (Intel Xeon)."]}}